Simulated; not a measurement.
{"fragment": "CCHCHCH(O)CC", "formula": "C6H3O", "face": "Mo(321)", "about": "Part of a network of reactions for the thermal atomic layer deposition of Mo on itself. The slab was cut from the crystal at rev-vdW-DF2's lattice (a = 3.149 Å), and is 8.2 Å thick, with its lowest 45% of atoms held. It has narrow (110) terraces, between close-packed steps. In rev-vdW-DF2's tests of this slab with Cl, CO and an adatom, a finer k-mesh than the energies' moved an energy of adsorption by up to 0.02 eV (0.9%), a wider cell (where the site was the same) by 0.010 eV (0.5%), and more held layers by 0.007 eV (0.4%), where the percentages are of those energies' mean size.", "method": "Plane-wave PAW DFT. rev-vdW-DF2 made the structures and vibrations, from starts that learned potentials proposed, and r²SCAN+rVV10, optB88-vdW and RPBE are single points on those structures. optB88-vdW is close kin to rev-vdW-DF2, so their agreement shows little, and RPBE has no dispersion, so it binds large fragments too weakly. A star marks what is adsorbed. Each fragment is alone in its cell on a clean face, where a film that grows is crowded and rough. Energies are electronic, with no zero-point energy unless they say so. The slab is Mo66, with its lowest 30 atoms held, in a cell of 1.11 nm² by 25 Å, with a dipole correction. Its k-mesh is 2×2 shifted for structures and 3×3 for energies, which are extrapolated from a Gaussian smearing of 0.2 eV. Each energy had a search for lower electronic states. rev-vdW-DF2's also tested for a magnet, and the other methods have spin only where it found one. Free molecules and solids were relaxed in rev-vdW-DF2 too, in cells and meshes of their own, and each method has one cutoff for them and the slab. Atoms count as bonded within 1.22 times the sum of their covalent radii plus 0.1 Å, and hollows of different stacking aren't told apart. Wavenumbers are with the slab held still, so by the reduced mass the stretch of a bond to one of its atoms is too low, by up to about half where that atom is much the lighter.", "search": "The learned potential PET-MAD relaxed 112 starts, which were made by docking it at random sites. It then tried 96 changes to the lowest. Another learned potential relaxed 144 more starts. DFT relaxed 4 of the proposed structures.", "known_errors": ["Against 9 binding energies of H, O and small molecules on Ru, Rh and Ir, derived from measurements, the mean absolute error was 0.33 eV (29% of the mean size) in rev-vdW-DF2, 0.49 (43%) in r²SCAN+rVV10, 0.33 (29%) in optB88-vdW and 0.29 (25%) in RPBE. In rev-vdW-DF2, all of them were too strong. RPBE's error is mostly that of NH₃ and two alkanes, which it binds too weakly or not at all. In rev-vdW-DF2, 7 differences between them of over 0.2 eV (0.61 on average) were 25% off, and 100% had the right sign. So rev-vdW-DF2 missed our pass mark (0.2 eV and 25%, with differences under 50% off and 85% right in sign). Trends between faces are barely tested. No measured case had a halogen, a precursor or a large ligand, or was on Mo or a compound.", "A random 75 early fragments were searched again, about three times as hard and from another seed. In rev-vdW-DF2 that found a state over 0.1 eV lower (3% of a mean formation energy) in 6 of them, by at most 0.8 eV. The larger ones among them had had about 50 to 65 starts on PET-MAD, where later ones have 112."], "first_starts_that_became_something_else_on_PET-MAD": {"CCHCHCHCC* + O*": 14, "CCHCHC(O)CC* + H*": 12, "CCHCHCHO* + C2*": 5, "cyclo[CH(CC)CH(CHC)O]*": 4, "others": 15}, "formation_energy_eV": {"reaction": "6 CH4(g) + H2O(g) → CCHCHCH(O)CC* + 11.5 H2(g)", "rev-vdW-DF2": 4.44, "r²SCAN+rVV10": 5.16, "optB88-vdW": 4.62, "RPBE": 7.05, "range": "2.61 eV, 49% of their mean size (0.72 eV without RPBE)", "signs": "agree"}, "in_rev-vdW-DF2": {"bonded": "C to 4 Mo (×2); C to 3 Mo; O to 1 Mo; C to 2 Mo; C to 1 Mo", "bonds_to_the_slab_Å": {"C1–Mo(s)": [2.15, 2.18, 2.26, 2.28], "C2–Mo(s)": [2.18, 2.26, 2.28], "O5–Mo(s)": [1.94], "C6–Mo(s)": [2.48, 2.49], "C8–Mo(s)": [2.24], "C10–Mo(s)": [2.18, 2.18, 2.21, 2.26]}, "own_bonds_Å": {"C1–C2": 1.42, "C2–C3": 1.54, "C3–O5": 1.41, "C3–C6": 1.6, "C6–C8": 1.47, "C8–C10": 1.44}, "bader_charge_e": -3.16, "bader_charges_e": {"C1": -0.85, "C2": -0.59, "C3": 0.57, "O5": -1.05, "C6": -0.27, "C8": -0.15, "C10": -0.91}, "work_function_eV": {"clean": 4.45, "with_it": 4.31}, "d_band_centre_of_the_bonded_atoms_when_clean_eV": -0.2, "largest_move_of_a_slab_atom_Å": 0.23, "wavenumbers_cm-1": "173 222 274 313 334 384 390 416 423 442 459 504 552 614 692 731 791 867 921 948 1038 1132 1156 1187 1248 1275 1314 2854 2967 2997", "poses_and_their_eV_above_it_on_the_structures_mesh": [["C to 4 Mo (×2); C to 3 Mo; O to 1 Mo; C to 2 Mo; C to 1 Mo", 0.0], ["C to 4 Mo (×2); C to 3 Mo; C to 1 Mo (×2); O to 1 Mo; C to 2 Mo", 0.04], ["C to 4 Mo; C to 3 Mo (×2); O to 1 Mo; C to 2 Mo (×2)", 0.15], ["C to 4 Mo (×2); C to 3 Mo; C to 1 Mo (×3); O to 2 Mo", 0.25]], "structure_Å": "C1 0.00 0.00 0.21; C2 -0.31 1.37 0.47; C3 -1.29 1.87 1.54; H4 -0.79 1.83 2.53; O5 -2.40 1.00 1.58; C6 -1.65 3.41 1.35; H7 -1.08 3.96 2.11; C8 -3.02 3.94 1.29; H9 -3.37 4.58 2.11; C10 -3.90 3.64 0.18; Mo(s) -1.24 0.78 -1.51; Mo(s) 0.86 -1.13 -1.44; Mo(s) 1.69 1.28 -0.63; Mo(s) -1.18 -1.79 0.02; Mo(s) -0.19 3.23 -0.66; Mo(s) -3.25 0.06 0.13; Mo(s) -2.20 4.95 -0.53; Mo(s) -3.16 2.57 -1.58; Mo(s) -5.13 4.54 -1.38; Mo(s) -5.20 1.87 -0.04"}, "run_times": ["a search for a fragment's poses with the learned potential PET-MAD (76 atoms): 935 s on 16 vCPUs (Intel Xeon).", "relaxations with a learned potential, and not DFT (76 atoms): 36 s on one shared H100.", "rev-vdW-DF2 relaxation of a slab, 5 runs (66 to 76 atoms): 29 to 271 s each on 16 vCPUs (AMD EPYC, Intel Xeon).", "rev-vdW-DF2 single point on a slab, with a search for lower electronic states, 4 runs (66 to 76 atoms): 16 to 548 s each on 16 vCPUs (AMD EPYC).", "r²SCAN+rVV10 single point on a slab, with a search for lower electronic states, 2 runs (66 to 76 atoms): 117 to 198 s each on 16 vCPUs (AMD EPYC).", "optB88-vdW single point on a slab, with a search for lower electronic states, 2 runs (66 to 76 atoms): 36 to 49 s each on 16 vCPUs (AMD EPYC).", "RPBE single point on a slab, with a search for lower electronic states, 2 runs (66 to 76 atoms): 34 to 72 s each on 16 vCPUs (AMD EPYC, Intel Xeon).", "rev-vdW-DF2 force constants of an adsorbate by finite differences in the DFT code, 2 runs (76 atoms): 541 to 1,214 s each on 16 vCPUs (AMD EPYC, Intel Xeon)."]}